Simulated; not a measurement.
{"formula": "Ca2CuN2", "space_group": "I4/mmm", "property": "plasma frequency and Fermi velocity", "method": {"name": "r²SCAN", "program": "The DFT code and BoltzTraP2 26.3.1", "known_error": "In our tests on 28 metals, its plasma frequencies missed the measured ones by 13% in the median and were mostly too high, most of all in the magnets Fe and FeSn, at 1.7 and 2.6 times the measured."}, "notes": ["BoltzTraP2 interpolated the bands from 625 irreducible k-points. The sums over the Fermi surface are at 300 K, without spin–orbit coupling. The plasma frequency is Drude's, unscreened. All electrons are taken to have one mean free path λ, which isn't calculated. Correlations that make electrons heavier are left out.", "These are the figures of the magnetic order that is given, and can change much with that order.", "The remaining notes are on the crystal's structure and ground state.", "r²SCAN can give a metal moments that are too large, or that the real one lacks, and can choose the wrong order."], "caution": "The crystal's structure or ground state is in some doubt; see the notes after the results.", "structure": {"cell": {"a": 3.542, "c": 12.278}, "sites": [["Ca", "4e", 0, 0, 0.3436], ["Cu", "2a", 0, 0, 0], ["N", "4e", 0, 0, 0.1459]], "relaxed_in": "r²SCAN", "starting_structure": "a calculated one from the Alexandria database"}, "values": {"plasma_frequency_eV": 1.89, "rms_fermi_velocity_1e5_m_per_s": 1.83, "resistivity_times_mean_free_path_1e-16_ohm_m2": 32.1, "lowest_plasma_frequency_eV": 1.83, "highest_plasma_frequency_eV": 1.92, "resistivity_times_mean_free_path_along_best_axis_1e-16_ohm_m2": 32.1, "resistivity_times_mean_free_path_along_worst_axis_1e-16_ohm_m2": 32.1, "spin_polarisation_of_current_percent": -86}, "ground_state": {"method": "r²SCAN", "program": "dft", "energy_above_hull_meV_per_atom": 31, "magnetic_order": "ferromagnetic", "kind_of_order_is_decided_in_this_method": false}, "notes_on_the_results": {"notes": ["The plasma frequency is 1.92 eV in the ab plane and 1.83 along c, with a root mean square of 1.89.", "The mean plasma frequency is 0.50 eV for the majority spin and 1.82 eV for the minority spin, which add in squares. In these sums the two spins have 0.05 and 0.58 states per eV and atom, with root-mean-square velocities of 1.72 and 1.84 × 10⁵ m/s. With one relaxation time, the current's spin polarisation is 86%, in favour of the minority spin.", "The remaining notes are on the crystal's structure and ground state.", "The magnetic order is undecided, since the lowest states are too close to rank with confidence."]}, "run_times": {"this_property": ["r²SCAN single point with band energies (5 atoms, 1,200 k-points, bands at 100 k-points, spin-polarised): 22 s on 4 vCPUs (AMD EPYC).", "r²SCAN single point with band energies, 4 runs (5 atoms, 1,200 k-points, spin-polarised): from 10 s (bands at 244 k-points) to 11 s (bands at 625 k-points) on 16 vCPUs (AMD EPYC), summing to 42 s.", "BoltzTraP2, band interpolation and Boltzmann transport, 3 runs (5 atoms, 6 bands): from 4 s (100 irreducible k-points) to 7 s (625 irreducible k-points) on 4 vCPUs (AMD EPYC), summing to 16 s.", "Together these used 14 vCPU-minutes."]}}